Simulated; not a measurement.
{"formula": "In6Se7", "space_group": "P2_1/m", "property": "Seebeck coefficient against doping and temperature", "of": {"carriers": "electrons"}, "method": {"name": "Boltzmann equation at a constant relaxation time, on r²SCAN's bands with spin–orbit coupling and without rVV10", "program": "The DFT code and BoltzTraP2 26.3.1", "known_error": "In our tests on six undoped semimetals at 300 K, it had the wrong sign in four, and missed the measured coefficients by 9 to 177 μV/K. In later tests with the DFT code on ScAs and WSi₂, whose bands overlap by over 1 eV, it had the right signs, and missed their small coefficients by up to 7 μV/K. In our tests on 18 doped crystals with gaps under 1 eV in r²SCAN, it missed 76 measured coefficients by 24 μV/K in the median, and nine in ten by under 100. Our checks add no k-points between the lines that a note describes, so a value can occasionally be off by several times what they show, above all where many bands cross near an edge, as in a supercell."}, "notes": ["The undoped values hang on the gap, and the coefficient above all on the assumption that electrons and holes have the same relaxation time.", "Each mass is that of one parabolic band with as many electrons and the same conductivity or Seebeck coefficient. Those are of the electrons alone, and count the undoped crystal's own among them.", "The values without an axis are for grains of all orientations side by side. In so low a symmetry the axes are the conductivity's principal ones, which are found anew at each doping and temperature.", "While one sign of carrier conducts, the coefficient depends on how the relaxation time changes with energy, and not on its length. The second set of values has scattering in proportion to the density of states, which in doped crystals missed measurements by more, nearly always falling short, and sometimes had the wrong sign.", "Doping only moves the Fermi level in the static crystal's bands, which is crude at 10²¹ per cm³. Phonon drag and polarons are left out, and whether the crystal can be so doped or so heated isn't calculated."], "caution": "Some of these results are doubtful; see the notes after them.", "structure": {"cell": {"a": 9.465, "b": 4.065, "c": 17.705, "beta": 100.79}, "sites": [["In", "2e", 0.0172, 0.25, 0.1048], ["In", "2e", 0.0679, 0.25, 0.6253], ["In", "2e", 0.328, 0.25, 0.967], ["In", "2e", 0.4709, 0.25, 0.7725], ["In", "2e", 0.6471, 0.25, 0.4529], ["In", "2e", 0.8187, 0.25, 0.6873], ["Se", "2e", 0.1218, 0.25, 0.8412], ["Se", "2e", 0.1637, 0.25, 0.4938], ["Se", "2e", 0.2429, 0.25, 0.2262], ["Se", "2e", 0.5307, 0.25, 0.0933], ["Se", "2e", 0.5559, 0.25, 0.5926], ["Se", "2e", 0.7539, 0.25, 0.3192], ["Se", "2e", 0.8303, 0.25, 0.9674]], "relaxed_in": "r²SCAN+rVV10", "starting_structure": "a calculated one from the Materials Project"}, "values": {"net_doping_per_cm3": [1e+18, 1e+19, 1e+20, 1e+21], "seebeck_coefficient_microvolt_per_K": {"300 K": [-98, -152, -80, -25], "600 K": [-53, -136, -144, -48], "900 K": [-69, -101, -176, -67]}, "seebeck_coefficient_with_scattering_by_density_of_states_microvolt_per_K": {"300 K": [-108, -104, 12, -12], "600 K": [-52, -81, -29, -19], "900 K": [-40, -50, -57, -24]}, "seebeck_coefficient_by_axis_microvolt_per_K": {"best conducting": {"300 K": [-139, -157, -78, -31], "600 K": [-81, -156, -144, -60], "900 K": [-78, -112, -183, -83]}, "second": {"300 K": [-63, -146, -72, -27], "600 K": [23, -104, -130, -48], "900 K": [5, -30, -168, -62]}, "third": {"300 K": [-88, -152, -94, -7], "600 K": [-126, -148, -159, -22], "900 K": [-166, -181, -175, -37]}}, "conductivity_over_relaxation_time_1e18_per_ohm_m_s": {"300 K": [0.25, 0.93, 6.9, 45], "600 K": [1.1, 1.4, 6.5, 43], "900 K": [2.6, 2.8, 6.3, 41]}, "conductivity_over_relaxation_time_by_axis_1e18_per_ohm_m_s": {"best conducting": {"300 K": [0.28, 1.1, 8.9, 60], "600 K": [1.3, 1.7, 8.2, 59], "900 K": [3.2, 3.4, 8.1, 58]}, "second": {"300 K": [0.28, 1.0, 6.7, 45], "600 K": [1.3, 1.4, 6.1, 43], "900 K": [2.9, 2.9, 5.7, 40]}, "third": {"300 K": [0.19, 0.61, 5.2, 29], "600 K": [0.83, 1.1, 5.2, 28], "900 K": [1.9, 2.1, 5.3, 26]}}, "undoped_seebeck_coefficient_microvolt_per_K": {"300 K": -19, "600 K": -40, "900 K": -65}, "undoped_seebeck_coefficient_with_scattering_by_density_of_states_microvolt_per_K": {"300 K": -58, "600 K": -47, "900 K": -39}, "undoped_seebeck_coefficient_by_axis_microvolt_per_K": {"best conducting": {"300 K": 67, "600 K": 37, "900 K": -74}, "second": {"300 K": -69, "600 K": -69, "900 K": 9}, "third": {"300 K": -86, "600 K": -120, "900 K": -164}}, "undoped_conductivity_over_relaxation_time_1e18_per_ohm_m_s": {"300 K": 0.23, "600 K": 1.1, "900 K": 2.6}, "undoped_conductivity_over_relaxation_time_by_axis_1e18_per_ohm_m_s": {"best conducting": {"300 K": 0.28, "600 K": 1.3, "900 K": 3.2}, "second": {"300 K": 0.25, "600 K": 1.3, "900 K": 2.9}, "third": {"300 K": 0.17, "600 K": 0.81, "900 K": 1.8}}, "undoped_carriers_of_each_sign_per_cm3": {"300 K": 1.4e+18, "600 K": 8.2e+18, "900 K": 2.4e+19}, "fermi_level_above_the_conduction_band_bottom_eV": {"300 K": [-0.02, 0.04, 0.19, 0.47], "600 K": [-0.02, 0.01, 0.16, 0.47], "900 K": [-0.02, 0.0, 0.12, 0.45]}, "conductivity_mass_in_electron_masses": {"300 K": [0.3, 0.31, 0.41, 0.63], "600 K": [0.36, 0.36, 0.44, 0.65], "900 K": [0.43, 0.44, 0.48, 0.68]}, "seebeck_mass_in_electron_masses": {"300 K": [0.3, 0.31, 0.6, 0.83], "600 K": [0.42, 0.43, 0.63, 0.81], "900 K": [0.58, 0.59, 0.68, 0.76]}, "highest_power_factor_over_relaxation_time_1e10_W_per_m_K2_s": {"300 K": 5.3, "600 K": 16, "900 K": 28}, "doping_at_that_power_factor_per_cm3": {"300 K": 2e+20, "600 K": 3e+20, "900 K": 3e+20}, "seebeck_coefficient_at_that_power_factor_microvolt_per_K": {"300 K": -65, "600 K": -102, "900 K": -126}, "with_a_coefficient_of_at_least_100_microvolt_per_K": {"highest_power_factor_over_relaxation_time_1e10_W_per_m_K2_s": {"300 K": 2.4}, "doping_at_that_power_factor_per_cm3": {"300 K": 3e+19}, "seebeck_coefficient_at_that_power_factor_microvolt_per_K": {"300 K": -101}}, "gap_of_these_bands_eV": 0.06}, "ground_state": {"method": "r²SCAN+rVV10", "program": "dft", "energy_above_hull_meV_per_atom": 16, "magnetic_order": "none"}, "notes_on_the_results": {"notes": ["The undoped crystal's own electrons and holes change the coefficient by 10 μV/K or more up to 10¹⁸ per cm³ at 300 K, up to 10¹⁹ at 600 K and up to 10²⁰ at 900 K, and the second set's often at heavier doping and lower temperature too. Those values hang on the gap, and on giving electrons and holes the same relaxation time. r²SCAN usually makes a gap too narrow. HSE06 gives these bands a gap of 0.30 eV.", "The bands have a gap of 0.06 eV, against a gap of 0.06 eV without spin–orbit coupling. A narrow gap or an overlap can change much with the method, and these results with it.", "The sums count the calculated bands' states within 1.2 eV of the band edges, with BoltzTraP2's limit on the Fermi function's argument (fd._FD_XMAX) set to 60. For the second set, our script finds the mean squared velocity at each energy in bins of 0.005 meV, on up to eight randomly shifted k-meshes.", "BoltzTraP2 interpolated the bands from 1,043 k-points that symmetry leaves distinct, and misses further points near the edges by about 1 meV. The crystal's lattice planes lie up to 17.4 Å apart, so each k-point near a band edge was put on a line of 16 across the zone, at right angles to those planes. As a check, the sums were repeated with lines of half as many, and with a Fourier series that is smoother from one line to the next, and on a coarser mesh of the interpolated bands, each time with other random shifts. That changes the given tables of Seebeck coefficients and conductivities by 2% or less, with a coefficient's size taken as at least 86 μV/K and at most 500.", "If the real crystal has a gap, even HSE06 may leave it too narrow or closed, since the structure was relaxed without one, which can move the bonds that set it.", "The highest power factor is sought among the dopings of 10¹⁷ to 10²¹ per cm³ that give the coefficient the carriers' own sign, and leave the Fermi level within 0.5 eV of the gap. At 300 K its coefficient is under 100 μV/K in size, so the carriers' own conduction of heat would leave a poor thermoelectric.", "The remaining notes are on the crystal's structure and ground state.", "The ground state's bands, in r²SCAN+rVV10, touch or overlap only slightly, and that functional can close a real gap."]}, "run_times": {"this_property": ["r²SCAN single point (26 atoms, 16 k-points): 12 s on 4 vCPUs (AMD EPYC 9R05).", "r²SCAN single point (26 atoms, 60 k-points): 17 s on 16 vCPUs (AMD EPYC).", "r²SCAN single point with band energies, 3 runs (26 atoms, 36 k-points): from 14 s (bands at 22 k-points) to 46 s (bands at 113 k-points) on 16 vCPUs (AMD EPYC), summing to 83 s.", "r²SCAN+SOC single point with band energies, 3 runs (26 atoms, 30 k-points): from 53 s (bands at 21 k-points) to 2.6 min (bands at 99 k-points) on 16 vCPUs (AMD EPYC), summing to 5.3 min.", "r²SCAN+SOC single point with band energies, 9 runs (26 atoms, 30 k-points): from 2.1 min (bands at 100 k-points) to 7.8 min (bands at 101 k-points) on 16 vCPUs (Intel Xeon), summing to 50 min.", "BoltzTraP2, band interpolation and Boltzmann transport, 4 runs (26 atoms, 9 bands): from 6 s (527 irreducible k-points) to 50 s (1,043 irreducible k-points) on 4 vCPUs (AMD EPYC), summing to 1.9 min.", "Together these used 15 vCPU-hours."]}}